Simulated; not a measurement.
{"formula": "V2O5", "space_group": "P2_1/m", "property": "a calculation that gave no result", "of": {"calculation": "a core-hole calculation", "settings": {"element": "V", "functional": "hse06"}}, "method": {"name": "a core-hole calculation in HSE06, for the crystal as relaxed in r²SCAN+rVV10", "program": "dft"}, "notes": ["The remaining notes are on the crystal's structure and ground state.", "The measured crystal that matches it was made under high pressure, and may be only metastable at normal pressure.", "A real form can lie above another if it is made at high pressure or temperature. DFT can also misrank two forms, as r²SCAN puts rutile above anatase, and hcp Co above bcc.", "The gap in r²SCAN+rVV10 is typically 20 to 30% too narrow, by our tests."], "caution": "The crystal's structure or ground state is in some doubt; see the notes after the results.", "structure": {"cell": {"a": 6.261, "b": 3.537, "c": 7.043, "beta": 90.46}, "sites": [["V", "2e", 0.1953, 0.25, 0.4002], ["V", "2e", 0.742, 0.25, 0.2181], ["O", "2e", 0.0369, 0.25, 0.1983], ["O", "2e", 0.261, 0.25, 0.6958], ["O", "2e", 0.4397, 0.25, 0.3242], ["O", "2e", 0.6765, 0.25, 0.0038], ["O", "2e", 0.8542, 0.25, 0.5325]], "relaxed_in": "r²SCAN+rVV10", "starting_structure": "a measured one from the Crystallography Open Database"}, "ground_state": {"method": "r²SCAN+rVV10", "program": "dft", "energy_above_hull_meV_per_atom": 16, "magnetic_order": "none"}, "notes_on_the_results": {"notes": ["The DFT code gave no binding energy, since with the hole the supercell's moments or occupations changed by more than it allows for a hole.", "The remaining notes are on the crystal's structure and ground state.", "The crystal lies 16 meV per atom above another structure of this formula, one from our own calculations in space group P4/n."]}, "run_times": {"this_calculation": ["HSE06 single point (14 atoms, 64 k-points): 23 s on 16 vCPUs (AMD EPYC).", "r²SCAN DFPT permittivity and Born charges with their ground state (14 atoms, 108 k-points, further k-points of its own for the field's response): 14 s on 16 vCPUs (AMD EPYC).", "pydefect, image-charge correction: 2 s on 4 vCPUs (AMD EPYC).", "HSE06 ΔSCF core-level binding energy from a ground state and a spin-polarised core-hole run, with its final state rejected (56 atoms, 16 k-points): 33 min on 32 vCPUs (AMD EPYC).", "Together these used 18 vCPU-hours."]}}